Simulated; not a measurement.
{"formula": "AgMn3Cl8", "space_group": "C2/m", "property": "band gap", "method": {"name": "HSE06, without phonons or spin–orbit coupling", "program": "dft", "known_error": "In our tests on 44 magnetic insulators of 3d metals, HSE06 missed the measured gap, mostly an edge of absorption, by 0.7 eV on average, and was usually too wide."}, "notes": ["Whether the gap is direct is judged in the zone of the magnetic cell, which is twice as large as the crystal's primitive cell and folds its bands.", "HSE06 can hold up moments and open a false gap in a compound that is really a metal, as many with one d electron or a mixed valence are.", "The remaining notes are on the crystal's structure and ground state.", "r²SCAN+U+rVV10 can choose the wrong magnetic order, or give one to a crystal that really has none."], "caution": "The crystal's structure or ground state is in some doubt; see the notes after the results.", "values": {"band_gap_eV": 0.61, "gap_type": "indirect", "least_direct_gap_eV": 0.7, "sizes_of_the_largest_moments_within_atomic_spheres_μB": {"Mn": 4.49, "Ag": 0.42, "Cl": 0.19}}, "structure": {"cell": {"a": 12.63, "b": 7.534, "c": 7.249, "beta": 127.3}, "sites": [["Ag", "2a", 0, 0, 0], ["Mn", "2b", 0, 0.5, 0], ["Mn", "4e", 0.25, 0.25, 0], ["Cl", "4i", 0.2438, 0, 0.2395], ["Cl", "4i", 0.2463, 0, 0.7581], ["Cl", "8j", 0.0023, 0.264, 0.7543]], "relaxed_in": "r²SCAN+U+rVV10 (U = 1.7 eV on Mn)", "starting_structure": "a calculated one from the Alexandria database"}, "ground_state": {"method": "r²SCAN+U+rVV10", "program": "dft", "energy_above_hull_meV_per_atom": 17, "band_gap_eV": 0.0, "magnetic_order": "antiferromagnetic", "kind_of_order_is_decided_in_this_method": false}, "notes_on_the_results": {"notes": ["The structure was relaxed as a metal's, since r²SCAN+U+rVV10 leaves it no gap.", "The remaining notes are on the crystal's structure and ground state.", "The magnetic order is undecided, since the lowest states are too close to rank with confidence.", "The ground state's Fermi level lies about 0.4 eV below a gap of about 3.7 eV, with 2 holes between them for every 24 atoms.", "The crystal comes out as a metal with its U, which suits insulators: a U favours moments, and an order of charges or orbitals that would open a gap can be missed."]}, "run_times": {"this_property": ["HSE06 single point with band energies, 3 runs (24 atoms, 30 k-points, spin-polarised): from 76 s (bands at 4 k-points) to 1.8 min (bands at 5 k-points) on 32 vCPUs (Intel Xeon), summing to 4.4 min.", "PBEsol+U single point, 2 runs (24 atoms, 4 k-points, spin-polarised): 10 to 18 s each on 4 vCPUs (Intel Xeon).", "PBEsol+U search for the lowest filling of the orbitals (24 atoms, 4 k-points, spin-polarised, light settings): 17 s on 4 vCPUs (Intel Xeon).", "Together these used 2.4 vCPU-hours."]}}